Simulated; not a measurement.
{"formula": "BaSr5Te6", "space_group": "C2/m", "property": "Seebeck coefficient against doping and temperature", "of": {"carriers": "electrons"}, "method": {"name": "Boltzmann equation at a constant relaxation time, on r²SCAN's bands with spin–orbit coupling and without rVV10", "program": "The DFT code and BoltzTraP2 26.3.1", "known_error": "In our only tests with gaps over 1 eV in r²SCAN, on three oxides and TiCoSb, whose gaps reach 2.2 eV, it fell short of all 14 measured coefficients, typically by a third."}, "notes": ["BoltzTraP2 interpolated the bands from 385 k-points that symmetry leaves distinct, and misses further points near the edges by about 3 meV.", "Each mass is that of one parabolic band with as many electrons and the same conductivity or Seebeck coefficient.", "The values without an axis are for grains of all orientations side by side. In so low a symmetry the axes are the conductivity's principal ones, which are found anew at each doping and temperature.", "While one sign of carrier conducts, the coefficient depends on how the relaxation time changes with energy, and not on its length. The second set of values has scattering in proportion to the density of states, which in doped crystals missed measurements by more, nearly always falling short, and sometimes had the wrong sign.", "The highest power factor is sought among the dopings of 10¹⁷ to 10²¹ per cm³ that give the coefficient the carriers' own sign, and leave the Fermi level within 0.5 eV of the gap.", "Doping only moves the Fermi level in the static crystal's bands, which is crude at 10²¹ per cm³. Phonon drag and polarons are left out, and whether the crystal can be so doped or so heated isn't calculated.", "The remaining notes are on the crystal's structure and ground state.", "The gap in r²SCAN+rVV10 is typically 20 to 30% too narrow, by our tests.", "With spin–orbit coupling a gap in r²SCAN+rVV10 is usually too narrow, so it needn't be nearer the real one than the gap without."], "caution": "Some of these results are doubtful; see the notes after them.", "values": {"net_doping_per_cm3": [1e+18, 1e+19, 1e+20, 1e+21], "seebeck_coefficient_microvolt_per_K": {"300 K": [-484, -289, -116, -25], "600 K": [-573, -376, -187, -52], "900 K": [-624, -426, -233, -79]}, "seebeck_coefficient_with_scattering_by_density_of_states_microvolt_per_K": {"300 K": [-434, -242, -84, -14], "600 K": [-525, -329, -146, -28], "900 K": [-576, -379, -189, -45]}, "seebeck_coefficient_by_axis_microvolt_per_K": {"best conducting": {"300 K": [-483, -288, -116, -29], "600 K": [-574, -377, -189, -57], "900 K": [-627, -430, -237, -82]}, "second": {"300 K": [-484, -289, -116, -19], "600 K": [-574, -377, -188, -46], "900 K": [-624, -426, -233, -74]}, "third": {"300 K": [-484, -289, -116, -26], "600 K": [-571, -373, -184, -53], "900 K": [-621, -423, -230, -80]}}, "conductivity_over_relaxation_time_1e18_per_ohm_m_s": {"300 K": [0.076, 0.76, 7.5, 62], "600 K": [0.074, 0.74, 7.3, 62], "900 K": [0.071, 0.71, 7.0, 61]}, "conductivity_over_relaxation_time_by_axis_1e18_per_ohm_m_s": {"best conducting": {"300 K": [0.077, 0.77, 7.5, 68], "600 K": [0.075, 0.75, 7.4, 68], "900 K": [0.072, 0.72, 7.2, 66]}, "second": {"300 K": [0.076, 0.76, 7.5, 62], "600 K": [0.074, 0.74, 7.3, 60], "900 K": [0.071, 0.71, 7.0, 59]}, "third": {"300 K": [0.076, 0.76, 7.4, 57], "600 K": [0.073, 0.73, 7.1, 57], "900 K": [0.069, 0.69, 6.7, 56]}}, "undoped_seebeck_coefficient_microvolt_per_K": {"900 K": -307}, "undoped_seebeck_coefficient_with_scattering_by_density_of_states_microvolt_per_K": {"900 K": -275}, "undoped_seebeck_coefficient_by_axis_microvolt_per_K": {"best conducting": {"900 K": -319}, "second": {"900 K": -312}, "third": {"900 K": -290}}, "undoped_conductivity_over_relaxation_time_1e18_per_ohm_m_s": {"900 K": 0.00011}, "undoped_conductivity_over_relaxation_time_by_axis_1e18_per_ohm_m_s": {"best conducting": {"900 K": 0.00011}, "second": {"900 K": 0.00011}, "third": {"900 K": 0.00011}}, "undoped_carriers_of_each_sign_per_cm3": {"900 K": 960000000000000.0}, "fermi_level_above_the_conduction_band_bottom_eV": {"300 K": [-0.08, -0.02, 0.07, 0.37], "600 K": [-0.22, -0.09, 0.05, 0.36], "900 K": [-0.37, -0.19, 0.01, 0.35]}, "conductivity_mass_in_electron_masses": {"300 K": [0.37, 0.37, 0.38, 0.45], "600 K": [0.38, 0.38, 0.39, 0.46], "900 K": [0.4, 0.4, 0.4, 0.47]}, "seebeck_mass_in_electron_masses": {"300 K": [0.93, 0.93, 0.93, 0.83], "600 K": [0.93, 0.93, 0.92, 0.88], "900 K": [0.92, 0.92, 0.91, 0.91]}, "highest_power_factor_over_relaxation_time_1e10_W_per_m_K2_s": {"300 K": 10, "600 K": 27, "900 K": 45}, "doping_at_that_power_factor_per_cm3": {"300 K": 8e+19, "600 K": 2e+20, "900 K": 3e+20}, "seebeck_coefficient_at_that_power_factor_microvolt_per_K": {"300 K": -133, "600 K": -142, "900 K": -146}, "gap_of_these_bands_eV": 1.82}, "structure": {"cell": {"a": 8.24, "b": 14.271, "c": 8.238, "beta": 109.49}, "sites": [["Ba", "2a", 0, 0, 0], ["Sr", "2d", 0, 0.5, 0.5], ["Sr", "4g", 0, 0.3328, 0], ["Sr", "4h", 0, 0.1651, 0.5], ["Te", "4i", 0.2562, 0, 0.746], ["Te", "8j", 0.2446, 0.3296, 0.7455]], "relaxed_in": "r²SCAN+rVV10", "starting_structure": "a calculated one from the Alexandria database"}, "ground_state": {"method": "r²SCAN+rVV10", "program": "dft", "energy_above_hull_meV_per_atom": 7, "magnetic_order": "none"}, "notes_on_the_results": {"notes": ["The bands have a gap of 1.82 eV, against a gap of 2.08 eV without spin–orbit coupling.", "Within 0.3 eV of their bottom, the conduction bands have minima at the zone-boundary point k = (0.5, 0.5, −0.5) (2 valleys), at the zone-boundary point k = (0, 1, 0) (one valley) and at a point near k = (0.6, 0, −0.38) (2 valleys, 0.26 eV higher). Here k is in the reciprocal axes of the conventional cell. Valleys with a barrier of under 15 meV between them count as one.", "The undoped values hang on the gap, and the coefficient above all on the assumption that electrons and holes have the same relaxation time. At 900 K they hold only for a perfect crystal, since a real one's defects can outnumber so few carriers. At 900 K the coefficient can be tens of μV/K off, since the sums count no state over 18 kT from the Fermi level. At 300 and 600 K the gap is too wide for the sums to give them."]}, "run_times": {"this_property": ["r²SCAN single point, 2 runs (12 atoms): 11 s (3×3×3 k-mesh) and 26 s (100 k-points) on 4 vCPUs (AMD EPYC).", "r²SCAN single point with band energies, 2 runs (12 atoms, 3×3×3 k-mesh): 10 s (bands at 75 k-points) and 17 s (bands at 72 k-points) on 16 vCPUs (AMD EPYC).", "r²SCAN+SOC single point with band energies, 3 runs (12 atoms, 3×3×3 k-mesh): from 34 s (bands at 33 k-points) to 2.5 min (bands at 215 k-points) on 16 vCPUs (AMD EPYC), summing to 4.8 min.", "BoltzTraP2, band interpolation and Boltzmann transport (12 atoms, 11 bands, 385 irreducible k-points): 5 s on 4 vCPUs (Intel Xeon).", "BoltzTraP2, band interpolation and search for valleys (12 atoms, 11 bands, 385 irreducible k-points): 3 s on 4 vCPUs (Intel Xeon).", "Together these used 86 vCPU-minutes."]}}